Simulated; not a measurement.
{"formula": "ScV2", "space_group": "I4/mmm", "property": "relaxed structure and formation energy", "method": {"name": "r²SCAN", "program": "dft", "known_error": "On magnetic metals in our tests, it missed measured formation enthalpies by 0.08 eV per atom and volumes by 2% on average. Its competing phases and elements may have used any of our builds. Put on one zero, their energies agreed within 0.13 meV per atom in nine of ten, but about one magnetic run in fifty ended in another state."}, "notes": ["A learned potential took the relaxation's first steps, and DFT finished it. No distortion of lower symmetry was looked for, except any that an order of spins or orbitals brings, so the crystal may be unstable against one.", "The hull is built from a list of measured and predicted phases of these elements, in the same method. Most of those were relaxed by a learned potential and then loosely by DFT, which in a few left the potential's cell as it was.", "In our tests the cohesive energies of 22 transition metals missed by 0.4 eV per atom on average, and a compound carries its elements' errors in proportion.", "The states at the Fermi level are averaged over about 0.1 eV.", "The formation energy is relative to hcp Sc (ferromagnetic in r²SCAN, unlike the real metal; the moments lower that metal by about 40 meV per Sc atom) and bcc V.", "r²SCAN can give a metal moments that are too large, or that the real one lacks, and can choose the wrong order.", "r²SCAN's large moments on V made several metals' volumes over 5% too large in our tests."], "structure": {"cell": {"a": 3.277, "c": 9.722}, "sites": [["Sc", "2a", 0, 0, 0], ["V", "4e", 0, 0, 0.3049]], "relaxed_in": "r²SCAN", "before_relaxation": {"source": "a calculated one from the Alexandria database", "space_group": "I4/mmm", "cell": {"a": 3.218, "c": 9.789}, "sites": [["Sc", "2a", 0, 0, 0], ["V", "4e", 0, 0, 0.3]]}}, "values": {"formation_energy_eV_per_atom": 0.104, "energy_above_hull_meV_per_atom": 104, "cohesive_energy_eV_per_atom": 4.35, "band_gap_eV": 0.0, "states_at_fermi_level_per_eV_per_atom": 1.27, "unenhanced_sommerfeld_coefficient_mJ_per_K2_per_mol_of_atoms": 3.0, "density_g_per_cm3": 4.67, "volume_Å3_per_atom": 17.4, "magnetic_order": "antiferromagnetic", "kind_of_order_is_decided_in_this_method": true, "net_moment_μB_per_formula_unit": 0.0, "dimensions_of_bonding": 3, "is_polar": false, "nearest_neighbours_Å": {"V–V": 2.55, "Sc–V": 2.96}, "neighbours": {"Sc": "10 V (2 at 2.96 and 8 at 2.99 Å) and 4 Sc at 3.28 Å", "V": "8 V (4 at 2.55 and 4 at 3.28 Å) and 5 Sc (1 at 2.96 and 4 at 2.99 Å)"}, "lowest_mixture_of_other_formulas": [{"formula": "V", "share_of_atoms": 0.667}, {"formula": "Sc", "share_of_atoms": 0.333}], "energy_above_that_mixture_meV_per_atom": 104}, "notes_on_the_results": {"notes": ["Another structure of this formula, one built by analogy with a form of ScMn₂, in space group P6_3/mmc, lies 36 meV per atom above the crystal."]}, "run_times": {"relaxation_and_ground_state": ["The learned potential PET-OMat, first guess at the structure, which DFT may not use (3 atoms): 9 s on 4 vCPUs (Intel Xeon).", "r²SCAN single point, 19 runs: from 4 s (3 atoms, 800 k-points, light settings) to 31 s (6 atoms, 400 k-points, spin-polarised, light settings) on 4 vCPUs, summing to 4.2 min.", "r²SCAN single point (6 atoms, 2,250 k-points, spin-polarised): 11 s on 16 vCPUs (AMD EPYC).", "r²SCAN relaxation, 3 runs (3 atoms, 800 k-points): from 10 s (6 steps) to 22 s (spin-polarised, 8 steps) on 4 vCPUs, summing to 42 s.", "r²SCAN relaxation, 3 runs: from 8 s (3 atoms, 3,969 k-points, 4 steps) to 19 s (6 atoms, 384 k-points, spin-polarised, 7 steps) on 16 vCPUs (AMD EPYC), summing to 41 s.", "r²SCAN single point with band energies (3 atoms, 4,500 k-points, bands at 348 k-points, spin-polarised): 18 s on 16 vCPUs (AMD EPYC).", "Together these used 39 vCPU-minutes."]}}